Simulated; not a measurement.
{"material": "amorphous Si₆₉B₃₁ oxynitride with 15% N", "nominal_atomic_percent": {"B": 11.41, "N": 9.48, "O": 53.71, "Si": 25.4}, "how_its_cells_were_made": "The learned potential PET-MAD-S 1.6 cooled 6 melts of about 100 atoms (starting temperature 4000 to 4400 K) at 110 to 120 K/ps, with its pressure corrected to DFT's, to 45% of their starting temperature, and then to 300 K in a few ps. VASP, in r²SCAN+rVV10 without spin, then relaxed each glass's atoms and volume at 0 K. Springs kept the hot anions from pairing. So fast a quench leaves more disorder than a real glass has, and the composition may really crystallise or unmix.", "caution": "Some of these results are doubtful; see the notes after them.", "cell": "Number 3 of 6. One cell's values scatter about the glass's.", "atoms_in_the_cell": {"B": 11, "N": 9, "O": 53, "Si": 25}, "structure": {"method": "A learned potential's quench, last relaxed in r²SCAN+rVV10 by our DFT code.", "cubic_cell_side_angstrom": 11.33, "positions_angstrom": {"B": [[4.97, 5.04, 9.05], [8.76, 4.27, 9.57], [7.27, 10.18, 5.23], [3.59, 5.54, 3.62], [11.0, 3.08, 10.26], [6.56, 0.7, 6.49], [5.54, 9.88, 7.24], [2.32, 7.86, 9.41], [8.98, 2.26, 11.22], [10.7, 5.96, 2.5], [5.41, 0.51, 8.6]], "N": [[2.57, 8.98, 8.9], [4.42, 5.13, 10.36], [9.5, 3.12, 10.12], [2.71, 4.91, 0.74], [1.76, 3.29, 4.93], [4.64, 10.68, 8.1], [6.1, 1.38, 7.66], [1.95, 9.86, 5.12], [6.41, 10.61, 6.33]], "O": [[3.02, 2.63, 10.66], [1.63, 0.79, 0.62], [10.03, 7.48, 5.36], [6.83, 10.11, 11.2], [10.58, 9.15, 1.05], [8.77, 4.57, 8.23], [2.29, 5.89, 4.01], [10.68, 2.41, 3.69], [2.97, 4.91, 6.28], [7.19, 1.45, 5.53], [2.16, 6.7, 9.99], [9.14, 4.95, 5.7], [7.98, 1.31, 11.06], [0.42, 0.91, 5.63], [5.55, 8.7, 1.88], [7.26, 6.38, 6.69], [10.41, 0.24, 2.14], [9.65, 2.43, 1.09], [3.65, 7.5, 0.61], [8.33, 9.37, 5.45], [8.0, 5.14, 10.37], [5.79, 1.93, 3.38], [5.27, 6.18, 8.37], [8.31, 1.57, 3.1], [1.21, 9.92, 2.36], [10.32, 9.48, 3.7], [4.13, 4.34, 4.02], [5.14, 3.77, 8.54], [0.32, 4.15, 10.82], [9.75, 6.89, 2.24], [7.05, 10.78, 3.99], [1.79, 11.03, 7.43], [9.25, 7.36, 10.97], [3.55, 1.67, 2.15], [0.37, 5.62, 6.04], [5.61, 0.73, 9.93], [10.75, 5.41, 3.74], [7.54, 7.45, 8.94], [2.68, 0.32, 9.63], [4.38, 6.38, 2.88], [5.66, 8.51, 7.3], [6.67, 7.36, 11.32], [6.86, 3.84, 6.57], [8.12, 8.74, 1.65], [4.48, 2.71, 6.15], [1.21, 3.06, 1.77], [5.09, 3.28, 0.96], [10.83, 9.89, 6.26], [3.35, 8.73, 3.03], [5.84, 0.75, 1.16], [0.45, 1.97, 9.94], [0.26, 5.61, 1.56], [1.5, 1.05, 3.35]], "Si": [[10.32, 5.92, 5.22], [1.97, 1.64, 1.94], [9.9, 9.08, 5.21], [3.87, 3.82, 0.02], [0.74, 1.98, 4.47], [8.0, 4.94, 6.83], [1.65, 5.03, 5.3], [10.93, 10.07, 2.33], [6.41, 7.18, 7.8], [3.45, 3.62, 5.35], [0.93, 10.74, 6.09], [3.27, 6.18, 11.09], [7.06, 1.09, 3.96], [5.68, 2.97, 7.25], [2.15, 9.57, 3.6], [9.79, 1.68, 2.54], [2.93, 10.54, 8.47], [1.91, 1.43, 10.48], [1.1, 4.42, 0.89], [4.24, 7.79, 2.1], [6.75, 8.78, 0.82], [6.63, 0.4, 11.14], [9.45, 8.01, 1.11], [5.1, 1.96, 1.92], [7.86, 6.77, 10.37]]}}, "density": {"method": "The volume that VASP's r²SCAN+rVV10 gave after the learned potential's quench.", "known_error": "It was 4% from the measured density (root mean square) in 45 oxide glasses and dense films.", "g_per_cm3": 2.05}, "thermal_conductivity": {"method": "Calculated by the harmonic theory of Allen and Feldman, in r²SCAN+rVV10 without spin, by our plane-wave PAW DFT code. That relaxed the cell's atoms again at its volume, to 0.003 eV/Å, and found its force constants by perturbation theory, at 500 eV and Γ. They were interpolated to 4×4×4 wavevectors, with the long-ranged forces of the Born charges. A mode's diffusivity sums its couplings to the others by the heat flux, and we gave that sum's delta function a Gaussian's standard deviation of 1.7 meV, which is four spacings of the lower half of the modes. The modes have Bose–Einstein statistics, and the structure is frozen at every temperature. Anharmonicity, the long free paths of sound waves, any electrons' heat and a film's interfaces are left out.", "known_error": "It usually reads low, and it failed its check on films. For about 55 bulk oxide glasses at room temperature, it gave a median 0.8 of the measured value, and 0.65 to 1.1 for eight in ten. About a quarter of those were measured as diffusivities, which we multiplied by our own heat capacities. For 19 oxide and nitride films the median was 0.8 too, but that range was 0.5 to 1.6, and it predicted the changes between one laboratory's films no better than assuming none. In–Zn and In–Ga–Zn oxides read 0.45 to 0.75, and no oxide of Hf or Zr could be checked. Other temperatures are nearly unchecked, and the cold values can be much lower still, as Si₃N₄'s was at 100 K.", "at_300_k_w_per_m_k": 0.793, "along_x_y_and_z_at_300_k_w_per_m_k": [0.852, 0.843, 0.684], "by_temperature_w_per_m_k": {"100 K": 0.381, "150 K": 0.535, "200 K": 0.646, "250 K": 0.729, "300 K": 0.793, "400 K": 0.884, "500 K": 0.944, "600 K": 0.985}}, "dielectric_response": {"method": "Perturbation theory in r²SCAN+rVV10 by our DFT code, on a shifted 2×2×2 mesh, with the ions' part from the harmonic modes at Γ. One soft mode can dominate that part in a cell.", "known_error": "These weren't themselves checked against measurements. In 356 oxide cells both constants were a median 2% above those of a method in VASP, whose static constant erred by about 25% against measured oxides. That one was 1.6 to 1.8 times too high for five of nine films with much La or Zr, and only 0.4 to 0.6 of the four highest measured constants, those of Nb₂O₅, SrTa₂O₆, LaLuO₃ and a bismuth borate.", "electronic_dielectric_constant": 2.23, "static_dielectric_constant": 3.83, "mean_born_charges_e": {"B": 2.1, "N": -1.85, "O": -1.63, "Si": 3.2}}, "notes_on_the_results": {"caution": ["In this cell, as last relaxed in r²SCAN+rVV10 by our DFT code, boron has only two neighbours within 2 Å at 1 of 11 sites. The learned potential's fast quench often leaves such atoms, which a real glass needn't have. In r²SCAN+rVV10, cells with them typically have a harmonic mode at 1,800 to 2,100 cm⁻¹, which cells without them lack."]}, "run_times": ["r²SCAN+rVV10 relaxation, perturbation theory with a field and Allen–Feldman sums in our DFT code (98 atoms): 475 s on 16 vCPUs (AMD EPYC)."]}